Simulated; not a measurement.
{"formula": "SrCaCrNbO6", "space_group": "Pc", "property": "infrared spectrum", "method": {"name": "r²SCAN+U (U = 1 eV on Cr), from the harmonic vibrations at Γ and the Born charges, with those charges from Berry phases, and with the electronic permittivity in HSE06", "program": "dft", "known_error": "In our tests of r²SCAN on 200 measured infrared and Raman lines of 41 crystals, half of the frequencies were within 1.6% and nine in ten within 7%, soft ones worst, but no intensity was compared with a measurement; none of those tests was on a magnet."}, "notes": ["In our tests HSE06's electronic permittivity was 5% below the measured one in MnO, and 7 to 25% below PBEsol+U's in four oxides.", "By symmetry, the optical modes are 28A′ + 29A″, seen in both Raman and infrared spectra.", "Only a few kinds of bond are examined in naming a mode's motion, so it may also stretch others.", "The lines are at their harmonic, transverse frequencies. Stability away from Γ wasn't calculated. Intensities are areas, averaged over directions and for a mole of the formula as it's written. A relative one has the largest as 100. Brackets give the direction of the field that is absorbed. Only the main shares of the kinetic energy are given.", "The remaining notes are on the crystal's structure and ground state.", "In our tests on oxides, the gap in r²SCAN with a U missed measured ones by 0.5 eV on average, and was about as often too wide as too narrow.", "r²SCAN+U can choose the wrong magnetic order, or give one to a crystal that really has none."], "caution": "Some of these results are doubtful; see the notes after them.", "structure": {"cell": {"a": 5.507, "b": 5.541, "c": 9.541, "beta": 125.2}, "sites": [["Sr", "2a", 0, 0.2304, 0], ["Ca", "2a", 0.4867, 0.2882, 0.4982], ["Cr", "2a", 0.2462, 0.2488, 0.7494], ["Nb", "2a", 0.7468, 0.2478, 0.2501], ["O", "2a", 0.0707, 0.0372, 0.2872], ["O", "2a", 0.4427, 0.4747, 0.2212], ["O", "2a", 0.4969, 0.0365, 0.7115], ["O", "2a", 0.55, 0.2669, -0.0001], ["O", "2a", 0.9211, 0.2405, 0.4994], ["O", "2a", 1.0024, 0.4755, 0.7801]], "relaxed_in": "r²SCAN+U (U = 1 eV on Cr)", "starting_structure": "a calculated one from the Materials Project"}, "values": {"infrared_active_lines": 57, "strongest_line_cm-1": 549, "its_intensity_km_per_mol": 1656, "total_intensity_km_per_mol": 13428, "highest_polar_longitudinal_frequency_cm-1": 815, "lines": [{"frequency_cm-1": 103, "symmetry": "A′ (⊥ b)", "relative_intensity": 1, "raman_active": true, "kinetic_energy": "Sr 62%, O 28%"}, {"frequency_cm-1": 105, "symmetry": "A″ (∥ b)", "relative_intensity": 0, "raman_active": true, "kinetic_energy": "Sr 45%, O 22%, Nb 17%"}, {"frequency_cm-1": 115, "symmetry": "A′ (⊥ b)", "relative_intensity": 0, "raman_active": true, "kinetic_energy": "O 51%, Ca 19%, Sr 17%"}, {"frequency_cm-1": 122, "symmetry": "A″ (∥ b)", "relative_intensity": 0, "raman_active": true, "kinetic_energy": "Sr 73%"}, {"frequency_cm-1": 137, "symmetry": "A′ (⊥ b)", "relative_intensity": 0, "raman_active": true, "kinetic_energy": "Ca 53%, Nb 17%, O 17%"}, {"frequency_cm-1": 139, "symmetry": "A″ (∥ b)", "relative_intensity": 1, "raman_active": true, "kinetic_energy": "O 86%"}, {"frequency_cm-1": 148, "symmetry": "A″ (∥ b)", "relative_intensity": 1, "raman_active": true, "kinetic_energy": "Ca 35%, Sr 33%, Nb 18%"}, {"frequency_cm-1": 153, "symmetry": "A″ (∥ b)", "relative_intensity": 0, "raman_active": true, "kinetic_energy": "O 81%"}, {"frequency_cm-1": 156, "symmetry": "A′ (⊥ b)", "relative_intensity": 17, "raman_active": true, "kinetic_energy": "Ca 52%, O 31%"}, {"frequency_cm-1": 168, "symmetry": "A′ (⊥ b)", "relative_intensity": 1, "raman_active": true, "kinetic_energy": "Sr 70%, Ca 16%"}, {"frequency_cm-1": 168, "symmetry": "A″ (∥ b)", "relative_intensity": 8, "raman_active": true, "kinetic_energy": "Sr 45%, O 22%, Ca 21%"}, {"frequency_cm-1": 174, "symmetry": "A′ (⊥ b)", "relative_intensity": 12, "raman_active": true, "kinetic_energy": "Ca 40%, Nb 18%, Cr 17%"}, {"frequency_cm-1": 175, "symmetry": "A″ (∥ b)", "relative_intensity": 1, "raman_active": true, "kinetic_energy": "Ca 36%, Sr 25%, O 17%"}, {"frequency_cm-1": 182, "symmetry": "A′ (⊥ b)", "relative_intensity": 7, "raman_active": true, "kinetic_energy": "Sr 64%"}, {"frequency_cm-1": 184, "symmetry": "A″ (∥ b)", "relative_intensity": 14, "raman_active": true, "kinetic_energy": "Ca 67%, O 15%"}, {"frequency_cm-1": 200, "symmetry": "A″ (∥ b)", "relative_intensity": 0, "raman_active": true, "kinetic_energy": "Nb 69%, Cr 17%"}, {"frequency_cm-1": 209, "symmetry": "A′ (⊥ b)", "relative_intensity": 9, "raman_active": true, "kinetic_energy": "Ca 68%, O 25%"}, {"frequency_cm-1": 212, "symmetry": "A″ (∥ b)", "relative_intensity": 2, "raman_active": true, "kinetic_energy": "Ca 64%, Sr 19%"}, {"frequency_cm-1": 244, "symmetry": "A′ (⊥ b)", "relative_intensity": 0, "raman_active": true, "kinetic_energy": "O 91%"}, {"frequency_cm-1": 260, "symmetry": "A″ (∥ b)", "relative_intensity": 1, "raman_active": true, "kinetic_energy": "Cr 49%, O 44%"}, {"frequency_cm-1": 261, "symmetry": "A′ (⊥ b)", "relative_intensity": 4, "raman_active": true, "kinetic_energy": "O 69%"}, {"frequency_cm-1": 285, "symmetry": "A″ (∥ b)", "relative_intensity": 6, "raman_active": true, "kinetic_energy": "O 86%"}, {"frequency_cm-1": 288, "symmetry": "A″ (∥ b)", "relative_intensity": 10, "raman_active": true, "kinetic_energy": "O 85%"}, {"frequency_cm-1": 289, "symmetry": "A′ (⊥ b)", "relative_intensity": 4, "raman_active": true, "kinetic_energy": "O 94%"}, {"frequency_cm-1": 304, "symmetry": "A″ (∥ b)", "relative_intensity": 0, "raman_active": true, "kinetic_energy": "O 63%"}, {"frequency_cm-1": 305, "symmetry": "A′ (⊥ b)", "relative_intensity": 66, "raman_active": true, "kinetic_energy": "O 64%, Nb 29%"}, {"frequency_cm-1": 312, "symmetry": "A′ (⊥ b)", "relative_intensity": 100, "raman_active": true, "kinetic_energy": "O 47%, Nb 41%"}, {"frequency_cm-1": 314, "symmetry": "A″ (∥ b)", "relative_intensity": 25, "raman_active": true, "kinetic_energy": "O 67%, Nb 22%"}, {"frequency_cm-1": 323, "symmetry": "A′ (⊥ b)", "relative_intensity": 17, "raman_active": true, "kinetic_energy": "O 71%"}, {"frequency_cm-1": 327, "symmetry": "A′ (⊥ b)", "relative_intensity": 34, "raman_active": true, "kinetic_energy": "O 73%, Nb 17%"}, {"frequency_cm-1": 327, "symmetry": "A″ (∥ b)", "relative_intensity": 79, "raman_active": true, "kinetic_energy": "O 63%, Nb 20%"}, {"frequency_cm-1": 338, "symmetry": "A″ (∥ b)", "relative_intensity": 0, "raman_active": true, "kinetic_energy": "O 78%"}, {"frequency_cm-1": 339, "symmetry": "A′ (⊥ b)", "relative_intensity": 0, "raman_active": true, "kinetic_energy": "O 97%"}, {"frequency_cm-1": 361, "symmetry": "A′ (⊥ b)", "relative_intensity": 6, "raman_active": true, "kinetic_energy": "O 89%"}, {"frequency_cm-1": 366, "symmetry": "A″ (∥ b)", "relative_intensity": 0, "raman_active": true, "kinetic_energy": "O 93%"}, {"frequency_cm-1": 373, "symmetry": "A″ (∥ b)", "relative_intensity": 16, "raman_active": true, "kinetic_energy": "Cr 70%, O 16%"}, {"frequency_cm-1": 377, "symmetry": "A′ (⊥ b)", "relative_intensity": 30, "raman_active": true, "kinetic_energy": "Cr 65%, O 19%, Nb 16%", "motion": "stretches Cr–O"}, {"frequency_cm-1": 379, "symmetry": "A′ (⊥ b)", "relative_intensity": 35, "raman_active": true, "kinetic_energy": "Cr 65%, O 18%, Nb 17%"}, {"frequency_cm-1": 430, "symmetry": "A″ (∥ b)", "relative_intensity": 0, "raman_active": true, "kinetic_energy": "O 95%"}, {"frequency_cm-1": 435, "symmetry": "A′ (⊥ b)", "relative_intensity": 1, "raman_active": true, "kinetic_energy": "O 43%, Cr 33%, Nb 18%"}, {"frequency_cm-1": 440, "symmetry": "A′ (⊥ b)", "relative_intensity": 1, "raman_active": true, "kinetic_energy": "O 98%"}, {"frequency_cm-1": 444, "symmetry": "A″ (∥ b)", "relative_intensity": 0, "raman_active": true, "kinetic_energy": "O 52%, Cr 28%, Nb 16%"}, {"frequency_cm-1": 447, "symmetry": "A′ (⊥ b)", "relative_intensity": 3, "raman_active": true, "kinetic_energy": "O 97%"}, {"frequency_cm-1": 469, "symmetry": "A″ (∥ b)", "relative_intensity": 1, "raman_active": true, "kinetic_energy": "O 98%"}, {"frequency_cm-1": 503, "symmetry": "A″ (∥ b)", "relative_intensity": 0, "raman_active": true, "kinetic_energy": "O 68%, Cr 23%", "motion": "stretches Cr–O"}, {"frequency_cm-1": 535, "symmetry": "A′ (⊥ b)", "relative_intensity": 0, "raman_active": true, "kinetic_energy": "O 96%", "motion": "stretches Nb–O and Cr–O"}, {"frequency_cm-1": 542, "symmetry": "A″ (∥ b)", "relative_intensity": 0, "raman_active": true, "kinetic_energy": "O 89%", "motion": "stretches Nb–O"}, {"frequency_cm-1": 549, "symmetry": "A″ (∥ b)", "relative_intensity": 100, "raman_active": true, "kinetic_energy": "O 97%", "motion": "stretches Nb–O and Cr–O"}, {"frequency_cm-1": 553, "symmetry": "A″ (∥ b)", "relative_intensity": 0, "raman_active": true, "kinetic_energy": "O 95%", "motion": "stretches Nb–O and Cr–O"}, {"frequency_cm-1": 557, "symmetry": "A′ (⊥ b)", "relative_intensity": 98, "raman_active": true, "kinetic_energy": "O 98%", "motion": "stretches Nb–O and Cr–O"}, {"frequency_cm-1": 565, "symmetry": "A′ (⊥ b)", "relative_intensity": 86, "raman_active": true, "kinetic_energy": "O 98%", "motion": "stretches Nb–O and Cr–O"}, {"frequency_cm-1": 603, "symmetry": "A″ (∥ b)", "relative_intensity": 0, "raman_active": true, "kinetic_energy": "O 100%", "motion": "stretches Nb–O and Cr–O"}, {"frequency_cm-1": 605, "symmetry": "A′ (⊥ b)", "relative_intensity": 3, "raman_active": true, "kinetic_energy": "O 100%", "motion": "stretches Nb–O and Cr–O"}, {"frequency_cm-1": 609, "symmetry": "A′ (⊥ b)", "relative_intensity": 2, "raman_active": true, "kinetic_energy": "O 100%", "motion": "stretches Nb–O and Cr–O"}, {"frequency_cm-1": 750, "symmetry": "A″ (∥ b)", "relative_intensity": 0, "raman_active": true, "kinetic_energy": "O 99%", "motion": "stretches Nb–O and Cr–O"}, {"frequency_cm-1": 794, "symmetry": "A″ (∥ b)", "relative_intensity": 0, "raman_active": true, "kinetic_energy": "O 100%", "motion": "stretches Nb–O and Cr–O"}, {"frequency_cm-1": 814, "symmetry": "A′ (⊥ b)", "relative_intensity": 0, "raman_active": true, "kinetic_energy": "O 100%", "motion": "stretches Nb–O and Cr–O"}]}, "ground_state": {"method": "r²SCAN+U", "program": "dft", "energy_above_hull_meV_per_atom": 13, "magnetic_order": "antiferromagnetic"}, "notes_on_the_results": {"notes": ["The second strongest line, at 312 cm⁻¹, is 100% as strong as the strongest, so a small error could make them change places.", "The Born charges, as means over directions and each element's atoms, are 2.51 for Sr, 2.49 for Ca, 3.92 for Cr, 7.32 for Nb and −2.71 for O. A line's dipole needn't follow from the mean Born charges, since their principal values run from −4.73 to −1.63 for O."]}, "run_times": {"this_property": ["r²SCAN+U finite-difference Γ-point phonons with their ground state (40 atoms, 32 k-points, spin-polarised): 89 min on 16 vCPUs (Intel Xeon).", "r²SCAN+U single point with Berry-phase polarisation, 61 runs (40 atoms, 48 k-points, spin-polarised): 36 s to 2.4 min each on 16 vCPUs, summing to 73 min.", "HSE06 single point (40 atoms, 12 k-points, spin-polarised): 2.2 min on 16 vCPUs (Intel Xeon).", "HSE06 DFPT permittivity and Born charges with their ground state (40 atoms, 12 k-points, further k-points of its own for the field's response, spin-polarised): 11 min on 32 vCPUs (AMD EPYC).", "Together these used 49 vCPU-hours."]}}